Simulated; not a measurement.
{"formula": "Bi17W3O33", "space_group": "P1", "property": "band gap", "method": {"name": "HSE06, without phonons or spin–orbit coupling", "program": "dft", "known_error": "In our one test on a magnet of a 4d or 5d metal HSE06's gap was about 2 eV wider than the measured one, and in 44 magnetic insulators of 3d metals it missed by 0.7 eV on average."}, "notes": ["The least direct gap is taken within one spin.", "Spin–orbit coupling, which is left out, may narrow or close this gap.", "In our tests on 266 insulators with bismuth, it took 0.45 eV off the gap in the median, and up to 1.7.", "HSE06's band edges were sought on its k-mesh, at points where the ground state's bands lie at or near their edges, and where its own levels pointed to a narrower gap. So a place that symmetry doesn't fix is usually taken from those bands, and is only rough.", "An atomic sphere holds only a third to three quarters of a 4d or 5d ion's spin.", "Coordinates of k are in the reciprocal axes of the conventional cell.", "The remaining notes are on the crystal's structure and ground state.", "The gap in r²SCAN+U may be too narrow, but a U on Mo or W can also open a gap in a crystal that is really a metal.", "The magnetic orders were compared without spin–orbit coupling, which is strong on W, and can change which is lowest.", "r²SCAN+U can choose the wrong magnetic order, or give one to a crystal that really has none.", "A U can give moments to a compound with one d electron that really has none, as it does the metal SrVO₃, and VO₂, whose ions really pair."], "caution": "Some of these results are doubtful; see the notes after them.", "values": {"band_gap_eV": 1.25, "gap_type": "indirect", "valence_top_at": "zone-boundary point k = (0, 0.5, −0.5)", "conduction_bottom_at": "Γ", "least_direct_gap_eV": 1.28, "least_direct_gap_at": "near k = (0.17, −0.25, 0.08)", "band_gap_with_spin_orbit_eV": null, "sizes_of_the_largest_moments_within_atomic_spheres_μB": {"W": 0.33}}, "structure": {"cell": {"a": 10.248, "b": 10.281, "c": 10.488, "alpha": 108.45, "beta": 116.67, "gamma": 101.93}, "sites": [["Bi", "1a", 0, 0, 0], ["Bi", "1a", 0.0059, 0.9226, 0.3333], ["Bi", "1a", 0.1036, 0.8092, 0.6952], ["Bi", "1a", 0.1793, 0.6388, 0.3768], ["Bi", "1a", 0.2459, 0.5183, 0.7436], ["Bi", "1a", 0.2762, 0.3974, 0.0684], ["Bi", "1a", 0.3161, 0.2892, 0.4146], ["Bi", "1a", 0.391, 0.2175, 0.772], ["Bi", "1a", 0.42, 0.113, 0.1349], ["Bi", "1a", 0.463, 1.0036, 0.483], ["Bi", "1a", 0.5116, 0.8774, 0.8059], ["Bi", "1a", 0.5788, 0.799, 0.1825], ["Bi", "1a", 0.6782, 0.5944, 0.8863], ["Bi", "1a", 0.6939, 0.5003, 0.2271], ["Bi", "1a", 0.7636, 0.4007, 0.5805], ["Bi", "1a", 0.8085, 0.2874, 0.9508], ["Bi", "1a", 0.9617, 0.103, 0.628], ["W", "1a", 0.0973, 0.71, 0.0374], ["W", "1a", 0.5822, 0.6849, 0.5153], ["W", "1a", 0.8817, 0.2153, 0.2666], ["O", "1a", 0.0489, 0.3205, 0.481], ["O", "1a", 0.0471, 0.9932, 0.7696], ["O", "1a", 0.0584, 0.1342, 0.2449], ["O", "1a", 0.0882, 0.7981, 0.4812], ["O", "1a", 0.1814, 0.9092, 0.0403], ["O", "1a", 0.188, 0.3014, 0.8036], ["O", "1a", 0.218, 0.8287, 0.2884], ["O", "1a", 0.2394, 0.1967, 0.1379], ["O", "1a", 0.2739, 0.6521, 0.6224], ["O", "1a", 0.2702, 0.6756, 0.0602], ["O", "1a", 0.3156, 0.1234, 0.5075], ["O", "1a", 0.3429, 0.965, 0.8388], ["O", "1a", 0.4043, 0.4221, 0.7263], ["O", "1a", 0.3754, 0.5313, 0.3481], ["O", "1a", 0.4486, 0.8072, 0.5428], ["O", "1a", 0.4546, 0.3053, 0.0885], ["O", "1a", 0.4934, 0.7258, 0.9363], ["O", "1a", 0.5019, 0.2171, 0.3921], ["O", "1a", 0.4965, 0.5665, 0.1371], ["O", "1a", 0.5542, 0.1023, 0.7419], ["O", "1a", 0.6731, 0.4005, 0.7214], ["O", "1a", 0.6363, 0.6999, 0.7202], ["O", "1a", 0.6522, 0.3864, 0.9829], ["O", "1a", 0.6914, 0.8184, 0.4868], ["O", "1a", 0.7298, 0.2709, 0.2805], ["O", "1a", 0.6798, 0.5389, 0.4786], ["O", "1a", 0.7683, 0.1136, 0.0283], ["O", "1a", 0.7717, 0.7331, 0.2146], ["O", "1a", 0.8009, 0.0281, 0.2525], ["O", "1a", 0.9382, 0.8066, 0.0477], ["O", "1a", 0.9558, 0.3826, 0.225], ["O", "1a", 0.9741, 0.6189, 0.8162], ["O", "1a", 0.9893, 0.561, 0.0582]], "relaxed_in": "r²SCAN+U (U = 3 eV on W)", "starting_structure": "a calculated one from the Alexandria database"}, "ground_state": {"method": "r²SCAN+U", "program": "dft", "energy_above_hull_meV_per_atom": 53, "band_gap_eV": 1.38, "band_gap_with_spin_orbit_eV": 1.15, "magnetic_order": "ferromagnetic", "kind_of_order_is_decided_in_this_method": false}, "notes_on_the_results": {"notes": ["Both edges belong to the majority spin.", "HSE06 can hold up moments and open a false gap in a compound of a 4d or 5d metal that is really a metal, as many ruthenates and molybdates are.", "HSE06 with spin–orbit coupling isn't set up here for magnets. The change that the coupling makes in r²SCAN+U would leave a gap of 1.02 eV, but what it does to this partly filled shell there needn't hold in HSE06.", "The remaining notes are on the crystal's structure and ground state.", "The crystal's relaxation moved far from the starting structure.", "The magnetic order is undecided, since the lowest states are too close to rank with confidence. The spins lie 10.2 Å or more apart and hardly couple, so they would be paramagnetic at all but the lowest temperatures.", "The ground state's band edges weren't searched for again with spin–orbit coupling, so its gap with that may be too wide."]}, "run_times": {"this_property": ["HSE06 single point with band energies, 2 runs (53 atoms, 8 k-points, bands at 5 k-points, spin-polarised): 2.5 to 3.8 min each on 32 vCPUs.", "PBEsol+U single point, 2 runs (53 atoms, 8 k-points, spin-polarised): 19 s each on 16 vCPUs (AMD EPYC).", "PBEsol+U search for the lowest filling of the orbitals (53 atoms, 8 k-points, spin-polarised, light settings): 3.1 min on 16 vCPUs (AMD EPYC).", "Together these used 4.4 vCPU-hours."]}}